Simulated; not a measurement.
{"formula": "La3Ag2Zn2", "space_group": "Immm", "property": "plasma frequency and Fermi velocity", "method": {"name": "r²SCAN", "program": "The DFT code and BoltzTraP2 26.3.1", "known_error": "In our tests on 28 metals, its plasma frequencies missed the measured ones by 13% in the median and were mostly too high, most of all in the magnets Fe and FeSn, at 1.7 and 2.6 times the measured."}, "notes": ["BoltzTraP2 interpolated the bands from 4517 irreducible k-points. The sums over the Fermi surface are at 300 K, without spin–orbit coupling. The plasma frequency is Drude's, unscreened. All electrons are taken to have one mean free path λ, which isn't calculated. Correlations that make electrons heavier are left out."], "structure": {"cell": {"a": 3.75, "b": 4.751, "c": 20.348}, "sites": [["La", "2a", 0, 0, 0], ["La", "4j", 0.5, 0, 0.3134], ["Ag", "4j", 0.5, 0, 0.134], ["Zn", "4i", 0, 0, 0.4371]], "relaxed_in": "r²SCAN", "starting_structure": "a calculated one from the Alexandria database"}, "values": {"plasma_frequency_eV": 2.79, "rms_fermi_velocity_1e5_m_per_s": 3.17, "resistivity_times_mean_free_path_1e-16_ohm_m2": 22.3, "lowest_plasma_frequency_eV": 2.34, "highest_plasma_frequency_eV": 3.33, "resistivity_times_mean_free_path_along_best_axis_1e-16_ohm_m2": 16.1, "resistivity_times_mean_free_path_along_worst_axis_1e-16_ohm_m2": 31.7}, "ground_state": {"method": "r²SCAN", "program": "dft", "energy_above_hull_meV_per_atom": 23, "magnetic_order": "none"}, "notes_on_the_results": {"notes": ["The plasma frequency is 3.33 eV along a, 2.59 along b and 2.34 along c, with a root mean square of 2.79. On their own k-mesh, these sums have 0.77 states per eV and atom at the Fermi level.", "The resistivity times λ is 16.1 × 10⁻¹⁶ Ω m² along a, 24.5 along b and 31.7 along c, with a harmonic mean of 22.3."]}, "run_times": {"this_property": ["r²SCAN single point with band energies (7 atoms, 336 k-points, bands at 82 k-points): 20 s on 4 vCPUs (AMD EPYC).", "r²SCAN single point with band energies, 10 runs (7 atoms, 336 k-points): from 12 s (bands at 214 k-points) to 28 s (bands at 1,505 k-points) on 16 vCPUs (AMD EPYC), summing to 3.5 min.", "BoltzTraP2, band interpolation and Boltzmann transport, 4 runs (7 atoms, 7 bands): from 3 s (82 irreducible k-points) to 10 s (1,449 irreducible k-points) on 4 vCPUs (AMD EPYC), summing to 21 s.", "BoltzTraP2, band interpolation and Boltzmann transport (7 atoms, 7 bands, 4,517 irreducible k-points): 80 s on 32 vCPUs (AMD EPYC).", "Together these used 1.7 vCPU-hours."]}}